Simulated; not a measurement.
{"formula": "Co4MnSe8", "space_group": "F-43m", "property": "lattice thermal conductivity", "of": {"temperature_K": 300}, "method": {"name": "the phonons' Boltzmann equation with three-phonon, four-phonon and isotope scattering but none by electrons or spins, and wave-like tunnelling between branches, on forces from r²SCAN", "program": "The DFT code, phono3py 4.13 and FourPhonon 1.3, with our own scripts for the force constants", "known_error": "In our test on six metals, against the lattice's part in published calculations that have the electrons' scattering, three came within 15% and three were about 2 to 4 times too high, and four carbides and nitrides that we checked for their high values were 4 to 9 times too high."}, "notes": ["The crystal is taken as perfectly ordered, and any mixing of its elements on one kind of site, as in a solid solution, would usually lower the conductivity, and greatly if their masses differ widely.", "The conductivity is a mean over directions, for the perfect lattice as it is at 0 K, whether or not that survives to this temperature.", "The force constants were fitted to the forces in 58 randomly displaced supercells, without the long-range forces of Born charges, which need a gap.", "The forces are those of the ferromagnetic state that was calculated, at 0 K. Heat that the spins carry is left out, and so is their scattering of phonons. That scattering would lower the lattice's part, above all where the spins are disordered.", "In r²SCAN the crystal has no gap, or one of under 0.1 eV. Heat that electrons carry, which is most of a good metal's, is left out, and so is their scattering of phonons. In our test, InAs, InSb and black phosphorus, whose calculated gaps are under 0.1 eV, came within 13% of their measured conductivities. Cu, TiC and θ-TaN came within 15% of the lattice's part in published calculations that have that scattering, but W was 4 times as high. Al was about 2 to 3.5 times as high as published even without it. TiN, HfN, TaC and NbC, which were checked for their high values, were 4 to 9 times as high as published lattice parts.", "The strongest bonds set the cubic forces' share, which says little of a loosely held atom.", "The carriers' medians are weighted by the heat that each mode carries, and that of the free path needn't be the product of the other two. These medians follow whichever modes still carry the heat, so more scattering can raise them.", "Branches are counted from the lowest at each wavevector.", "The phonons' mesh has 729 wavevectors, and a listed mode's share of the heat is that of all its equivalent wavevectors together. The modes nearest Γ also stand for the longer waves that the mesh misses, so their shares, and those of the lowest frequencies, depend on the mesh.", "Tunnelling between branches is in the conductivity, and is left out of the shares of the heat and of the medians.", "The grains' walls are taken to scatter every phonon.", "An element's sites are numbered in the order in which the structure lists them.", "The heat capacity and the diffusivity too are the vibrations' alone.", "The supercells' electrons are smeared by 0.2 eV, which weakens any anomaly that comes from the Fermi surface.", "Wavevectors q are in the reciprocal axes of the conventional cell.", "The remaining notes are on the crystal's structure and ground state.", "Without a U, r²SCAN can turn an insulating sulfide or selenide with moments into a metal, as r²SCAN did GaV₄S₈ in our tests, though most such metals had no gap in HSE06 either.", "r²SCAN can give a metal moments that are too large, or that the real one lacks, and can choose the wrong order."], "caution": "The crystal's structure or ground state is in some doubt; see the notes after the results.", "values": {"conductivity_W_per_m_K": 8.4, "isotopically_pure_conductivity_W_per_m_K": 8.6, "conductivity_in_100_nm_grains_W_per_m_K": 4.2, "frequency_below_which_heat_is_carried_in_100_nm_grains_cm-1": {"50%": 53, "90%": 118}, "percent_of_heat_by_the_lowest_three_branches_in_100_nm_grains": 76, "lattice_thermal_diffusivity_mm2_per_s": 4.2, "isochoric_heat_capacity_MJ_per_m3_K": 1.99, "heat_carriers": {"median_free_path_nm": 86, "median_speed_km_per_s": 2.1, "median_lifetime_ps": 41, "percent_of_heat_capacity_that_carries_half_the_heat": 0.99}, "frequency_below_which_heat_is_carried_cm-1": {"50%": 42, "90%": 90}, "percent_of_heat_by_frequency_cm-1": {"0 to 20": 11, "20 to 40": 34, "40 to 60": 30, "60 to 80": 13, "80 to 100": 4, "100 to 120": 2, "120 to 140": 3, "over 140": 2}, "percent_of_heat_by_branch": {"1": 26, "2": 32, "3": 29, "4": 2, "5": 2, "6": 2, "7 to 39": 7}, "modes_that_carry_the_most_heat": [{"branch": 3, "at": "q = (1/9, 1/9, 1/9)", "equivalent_wavevectors": 8, "frequency_cm-1": 27, "speed_km_per_s": 4.2, "lifetime_ps": 120, "percent_of_heat": 8.2}, {"branch": 3, "at": "q = (1/3, 1/9, 1/9)", "equivalent_wavevectors": 24, "frequency_cm-1": 49, "speed_km_per_s": 3.5, "lifetime_ps": 41, "percent_of_heat": 4.3}, {"branch": 3, "at": "q = (2/9, 0, 0)", "equivalent_wavevectors": 6, "frequency_cm-1": 29, "speed_km_per_s": 3.8, "lifetime_ps": 100, "percent_of_heat": 4.0}, {"branch": 1, "at": "q = (1/3, 1/9, 1/9)", "equivalent_wavevectors": 24, "frequency_cm-1": 27, "speed_km_per_s": 2.3, "lifetime_ps": 78, "percent_of_heat": 3.3}, {"branch": 3, "at": "q = (2/9, 2/9, 0)", "equivalent_wavevectors": 12, "frequency_cm-1": 42, "speed_km_per_s": 3.7, "lifetime_ps": 53, "percent_of_heat": 3.3}, {"branch": 2, "at": "q = (2/9, 2/9, 0)", "equivalent_wavevectors": 12, "frequency_cm-1": 25, "speed_km_per_s": 2.3, "lifetime_ps": 130, "percent_of_heat": 3.2}, {"branch": 1, "at": "q = (1/9, 1/9, 1/9)", "equivalent_wavevectors": 8, "frequency_cm-1": 13, "speed_km_per_s": 2.0, "lifetime_ps": 180, "percent_of_heat": 2.9}, {"branch": 2, "at": "q = (1/9, 1/9, 1/9)", "equivalent_wavevectors": 8, "frequency_cm-1": 13, "speed_km_per_s": 2.0, "lifetime_ps": 180, "percent_of_heat": 2.9}], "heat_capacity_weighted_anharmonic_linewidth_percent_of_frequency": 0.68, "cubic_forces_at_classical_thermal_displacements_percent_of_harmonic": 18, "four_phonon_percent_of_heat_carrying_phonons_scattering": 5, "tunnelling_percent_of_conductivity": 1}, "structure": {"cell": {"a": 10.031}, "sites": [["Co", "16e", 0.3785, 0.3785, 0.3785], ["Mn", "4a", 0, 0, 0], ["Se", "16e", 0.138, 0.138, 0.138], ["Se", "16e", 0.6117, 0.6117, 0.6117]], "relaxed_in": "r²SCAN", "starting_structure": "a calculated one from the Alexandria database"}, "ground_state": {"method": "r²SCAN", "program": "dft", "energy_above_hull_meV_per_atom": 42, "magnetic_order": "ferromagnetic"}, "notes_on_the_results": {"notes": ["The conductivity would be 5% higher without four-phonon scattering, and unchanged in the relaxation-time approximation.", "Our own correction for the longest sound waves, which phono3py's mesh samples poorly, gives 12% of the conductivity.", "By the fitted force constants, the lowest optical mode at Γ is 101 cm⁻¹, with 72% of its kinetic energy on Se (38% on Se1 and 33% on Se2) and 28% on Co; and the lowest mode of the waves that double the cell, at L, is 45 cm⁻¹, moving the atoms mostly across the wavevector, with 71% of its kinetic energy on Se (35% on Se1 and 35% on Se2) and 25% on Co. A mode can be low because its atoms are heavy, so these shares needn't show which atom is held most loosely.", "A separate calculation of its harmonic spectrum, by frozen waves, found no imaginary mode at its own wavevectors.", "The remaining notes are on the crystal's structure and ground state.", "The Mn ions lie on a symmetry axis and, by a rough count from the net moment, may have their d level partly filled. Uniform strains that split it led to no clearly lower state, but no run started from a Jahn–Teller distortion that alternates from ion to ion. So r²SCAN could have missed a gap that needs such a distortion, or an order of the orbitals or charges."]}, "run_times": {"this_property": ["Drawing of randomly displaced supercells: 1 s on 4 vCPUs (AMD EPYC).", "r²SCAN single point, 64 runs (spin-polarised): from 53 s (39 atoms, 24 k-points) to 5.1 min (65 atoms, 50 k-points) on 16 vCPUs, summing to 1.9 h.", "phono3py and FourPhonon, phonon Boltzmann transport with three-phonon scattering and randomly sampled four-phonon processes, after a fit of force constants to given forces (13 atoms, 729 three-phonon q-points): 68 s on 16 vCPUs (Intel Xeon).", "Together these used 30 vCPU-hours."]}}